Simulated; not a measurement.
{"formula": "V4MnFe", "space_group": "C2/m", "property": "Bader charges", "method": {"name": "r²SCAN, with Bader's analysis of the density", "program": "our DFT code", "known_error": "In our tests on over 100 crystals, our DFT code's and VASP's mean charges of an element differed by 0.01 e in the median, and by about 0.3 e at most, in perchlorates, where our DFT code's match a calculation with all the electrons."}, "notes": ["A Bader charge is not an oxidation state: in a salt it's usually smaller, and in an alloy it also counts how the atoms share the space.", "Our own script averages the atoms' charges, and gives any maximum of the density on a bond between two like atoms of a non-metal or metalloid to those atoms.", "Electrons between the atoms, as in an electride, count as an atom's unless the density has a maximum there.", "The remaining notes are on the crystal's structure and ground state.", "r²SCAN puts the magnetic metals Cr, Fe and Co too low in energy beside many of their compounds, so one that has been made can seem unstable, most of all where that element is among its competing phases.", "r²SCAN can give a metal moments that are too large, or that the real one lacks, and can choose the wrong order."], "values": {"mean_charges_e": {"V": 0.4, "Mn": -0.71, "Fe": -0.9}, "mean_basin_volumes_Å3": {"V": 11.8, "Mn": 14.5, "Fe": 14.9}}, "structure": {"cell": {"a": 9.332, "b": 2.938, "c": 5.901, "beta": 108.44}, "sites": [["V", "4i", 0.3355, 0, 0.6681], ["V", "4i", 0.3364, 0, 0.1678], ["Mn", "2a", 0, 0, 0], ["Fe", "2c", 0, 0, 0.5]], "relaxed_in": "r²SCAN", "starting_structure": "a calculated one from the Alexandria database"}, "ground_state": {"method": "r²SCAN", "program": "our DFT code", "energy_above_hull_meV_per_atom": 14, "magnetic_order": "antiferromagnetic"}, "run_times": {"this_property": ["Our DFT code, r²SCAN single point with Bader charges (12 atoms, 576 k-points, spin-polarised): 1.9 min on 16 vCPUs (AMD EPYC)."]}}